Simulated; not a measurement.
{"material": "amorphous Zr₇₆Si₁₃Al₁₁ oxide", "family": "amorphous high-κ oxides", "design": {"base": "Zr", "second": "Si", "second_percent": 13, "third": "Al", "third_percent": 11, "fourth": null, "fourth_percent": 0, "nitrogen": 0}, "nominal_atomic_percent": {"Al": 3.74, "O": 66.04, "Si": 4.41, "Zr": 25.81}, "method": "The learned potential PET-MAD-S 1.6 cooled 6 melts of about 101 atoms (starting temperature 3400 to 3900 K) at 76 to 230 K/ps, with its pressure corrected to DFT's, to 45% of their starting temperature, and then to 300 K in a few ps. r²SCAN+rVV10 then relaxed each glass's atoms and volume at 0 K. Springs kept the hot anions from pairing. So fast a quench leaves more disorder than a real glass has, and the composition may really crystallise or unmix. VASP then calculated the cells in r²SCAN+rVV10 at one k-point, without spin. A cell counts as relaxed if no force is over 0.15 eV/Å. A learned potential proposes how the ions follow a strain or a field, and directions in which it slides are pinned. That can leave one cell's modulus a fifth too high. The moduli are Voigt's averages, an upper bound. Neighbours are counted within 1.32 times the cation's usual distance to its three nearest anions, and their means are over the cations. The mean bond length averages each kind of bond's median. The formation energy is from the elements' crystals and molecules, whose runs had their own cutoff and k-meshes, with no correction. The electrons' responses are plain r²SCAN's. The spectrum is of independent electrons on a finer mesh, with the empty bands raised by HSE06's shift. Tauc's line is fitted where α is 30,000 to 200,000 per cm, and no gap is given where it ends well below the cells' lowest transitions. The index is at 633 nm, from ε∞ in a finite field, with that spectrum's dispersion.", "check_against_measurements": {"summary": "Against measurements on dense films and bulk glasses of oxides and oxynitrides, this method's mean error, and its root-mean-square error in a change, were: density 1% low and 5% (45 cases); Young's modulus 18% low and 21% (29 cases); index 1% high and 3% (34 cases); dielectric constant κ 3% low and 37% (76 cases); Tauc gap 13% low and 23% (31 cases, and 1 with no value). Over amorphous materials of all sorts, they were 1% high and 2% for 50 bond lengths, and 1% high and 13% for 53 coordination numbers. No formation energy or thermal conductivity was compared.", "properties": {"density": {"bar": "met", "least_change_taken_as_resolved": "12%"}, "Young's modulus": {"bar": "missed, with an error in a change of 21% (23% among films), against a bar of 11% and 64% for predicting no change", "least_change_taken_as_resolved": "26%"}, "refractive index": {"bar": "missed, with an error in a change of 4.1% among films, against a bar of 3.5% and 19% for predicting no change", "least_change_taken_as_resolved": "7%"}, "dielectric constant κ": {"bar": "missed, with an error in a change of 37% (45% among films), against a bar of 15% and 90% for predicting no change", "least_change_taken_as_resolved": "57%"}, "Tauc gap": {"bar": "missed, with an error in a change of 23%, against a bar of 9% and 39% for predicting no change", "least_change_taken_as_resolved": "26%"}, "mean bond length": {"bar": "missed, with an error in a change of 2.7% among films, against a bar of 2% and 22% for predicting no change", "least_change_taken_as_resolved": "4%"}, "mean coordination number": {"bar": "missed, with an error in a change of 13% (15% among films), against a bar of 10% and 69% for predicting no change", "least_change_taken_as_resolved": "17%"}}}, "known_limit": "In the comparison with measurements, five of nine films with much La or Zr had a calculated κ of 1.6 to 1.8 times the measured one, though two of LaLuO₃ had a third too little. So a rise in κ that comes from adding either may not be real.", "density_g_per_cm3": {"mean": 4.923, "standard_error": 0.025, "cells": 6}, "youngs_modulus_gpa": {"mean": 137.522, "standard_error": 4.118, "cells": 6}, "refractive_index": {"mean": 2.066, "standard_error": 0.008, "cells": 4}, "static_dielectric_constant": {"mean": 18.752, "standard_error": 0.524, "cells": 4}, "tauc_gap_ev": {"mean": 5.284, "standard_error": 0.06, "cells": 4}, "mean_coordination": {"mean": 5.99, "standard_error": 0.03, "cells": 6}, "mean_bond_length_angstrom": {"mean": 2.069, "standard_error": 0.002, "cells": 6}, "formation_energy_ev_per_atom": {"mean": -3.513, "standard_error": 0.006, "cells": 6}, "reuss_lower_bound_on_youngs_modulus_gpa": 130.018, "neighbours": {"Al": {"O": {"number": 4.773, "median_distance_angstrom": 1.826}}, "O": {"Al": {"number": 0.263, "median_distance_angstrom": 1.826}, "Si": {"number": 0.276, "median_distance_angstrom": 1.633}, "Zr": {"number": 2.539, "median_distance_angstrom": 2.141}}, "Si": {"O": {"number": 4.074, "median_distance_angstrom": 1.633}}, "Zr": {"O": {"number": 6.494, "median_distance_angstrom": 2.141}}}, "spectrum": {"note": "Near and below the gap it includes the defect states that so fast a quench leaves.", "photon_energy_ev": [4.3, 4.8, 5.3, 5.8, 6.3, 6.8, 7.3, 7.8, 8.3], "epsilon_2": [0.0, 0.0, 0.034, 0.491, 1.736, 3.357, 4.496, 4.926, 5.016]}, "notes_on_the_results": {"remarks": ["1 of the 6 melts showed Bragg peaks at first, and ended amorphous only when cooled again, faster.", "HSE06's highest filled and lowest empty levels at Γ, which may be a defect's, lie 5.17, 5.04, 5.44, 5.13 eV apart in the cells. It puts the six levels on each side of the gap 1.16 eV further apart, on average, than r²SCAN does.", "Tauc's line is fitted to the cells' mean r²SCAN spectrum of independent electrons, raised by that much, where α is 30,000 to 200,000 cm⁻¹. α first reaches 10,000 cm⁻¹ at 5.45 eV and 100,000 cm⁻¹ at 6.00 eV.", "The cells' own indices are 2.062, 2.045, 2.084, 2.072, and those cells' mean density is 4.912 g/cm³."]}, "run_times": ["melt and quench on the learned potential PET-MAD-S 1.6 (with VASP's single points, to correct its pressure), 6 runs (98 to 103 atoms): 6,033 to 8,290 s each on 4 vCPUs (AMD EPYC).", "r²SCAN+rVV10 relaxation in VASP, 6 runs (98 to 103 atoms): 272 to 501 s each on 16 vCPUs (AMD EPYC, Intel Xeon).", "r²SCAN response to a field in VASP, 4 runs (100 to 103 atoms): 1,033 to 2,156 s each on 16 vCPUs (AMD EPYC, Intel Xeon).", "r²SCAN+rVV10 force constants in VASP, 4 runs (100 to 103 atoms): 447 to 573 s each on 16 vCPUs (AMD EPYC, Intel Xeon).", "r²SCAN+rVV10 elastic constants in VASP, 6 runs (98 to 103 atoms): 648 to 1,233 s each on 16 vCPUs (AMD EPYC).", "HSE06 levels in VASP, 4 runs (100 to 103 atoms): 281 to 313 s each on 16 vCPUs (AMD EPYC).", "r²SCAN optical spectrum in VASP, 4 runs (100 to 103 atoms): 569 to 987 s each on 16 vCPUs (AMD EPYC, Intel Xeon)."]}